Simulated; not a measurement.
{"formula": "LiF", "space_group": "Fm-3m", "property": "the elastic constants, and the bulk, shear and Young's moduli", "method": {"name": "small strains, starting from the crystal as relaxed in PBE+D3", "program": "our DFT code", "run_in": "PBE+D3", "as_run": ["Our DFT code strained the relaxed crystal, in PBE+D3."], "in_general": "The cell is strained slightly along each independent direction, its atoms are relaxed, and the elastic constants are read from the stresses, in the ground state's own method and magnetic order. The moduli are Hill's means for a dense polycrystal at 0 K. They say how a perfect crystal gives at first, and nothing of when it yields or breaks. Our DFT code, VASP or ABINIT gives the forces and stresses, and our own scripts fit the constants to them. Outside our DFT code they also relax the atoms, and they correct VASP's stress for its cutoff."}, "notes": ["Our DFT code strained the relaxed crystal, in PBE+D3."], "values": {"bulk_modulus_in_GPa": 75, "shear_modulus_in_GPa": 55, "Young's_modulus_in_GPa": 132}, "structure": {"cell": {"a": 4}, "sites": [["Li", "4a", 0, 0, 0], ["F", "4b", 0.5, 0.5, 0.5]], "relaxed_in": "PBE+D3", "starting_structure": "a measured one from the Crystallography Open Database"}, "notes_on_the_results": {"notes": ["Elastic constants in GPa (atoms relaxed under strains of about 1%): C₁₁ = 132, C₁₂ = 46.0, C₄₄ = 64.1.", "A polycrystal, by Hill's mean: bulk modulus 74.7 GPa, shear modulus 54.6 GPa, Young's modulus 132 GPa, Poisson's ratio 0.21."]}, "run_times": {"this_calculation": ["Our DFT code, PBE+D3 relaxation in a fixed cell for the elastic constants, 2 runs (2 atoms, 10×10×10 k-mesh, 1 step): 2 to 4 s each on 4 vCPUs (Intel Xeon)."]}}